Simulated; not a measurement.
{"formula": "Ba2ZnO3", "space_group": "C2/c", "property": "vacancy", "of": {"defect": "O vacancy", "site": ["O", "4e", 0, 0.4063, 0.25], "charge": 0}, "method": {"name": "r²SCAN supercell, relaxed in a fixed cell", "program": "dft", "known_error": "In 25 pure metals the vacancy's energy was 0.3 eV from the measured one on average and up to 1.1 eV off, and O's in twelve oxides 0.8 eV and up to 1.9; no alloy or metallic compound was checked, and of magnetic compounds only two oxides, whose O vacancies were 0.3 and 0.9 eV too high."}, "notes": ["It is in a supercell of 72 atoms that repeats every 10.5 Å.", "In the compound the chemical potential of O is at most its element's, and wherever it is lower, the vacancy costs less by as much.", "Only the neutral defect was calculated, though in a crystal with a gap a charged one may cost less.", "An element's sites are numbered in the order in which the structure lists them.", "The remaining notes are on the crystal's structure and ground state.", "The gap in r²SCAN is typically 20 to 30% too narrow, by our tests."], "structure": {"cell": {"a": 5.85, "b": 11.374, "c": 12.583, "beta": 93.3}, "sites": [["Ba", "8f", 0.2336, 0.2051, 0.3474], ["Ba", "8f", 0.2409, 0.1037, 0.925], ["Zn", "8f", 0.2294, 0.4983, 0.8362], ["O", "4e", 0, 0.0031, 0.25], ["O", "4e", 0, 0.4063, 0.25], ["O", "8f", 0.1817, 0.3297, 0.8669], ["O", "8f", 0.2271, 0.0985, 0.5352]], "relaxed_in": "r²SCAN", "starting_structure": "a measured one from the Crystallography Open Database"}, "values": {"formation_energy_with_its_atom_put_in_its_element_eV": 4.43, "the_same_with_no_atom_moved_eV": 5.03, "element_as": "O₂ molecules", "change_of_net_moment_muB": 0.0}, "ground_state": {"method": "r²SCAN", "program": "dft", "energy_above_hull_meV_per_atom": 0, "magnetic_order": "none"}, "notes_on_the_results": {"notes": ["Of the sites that DFT relaxed, the cheapest is O2.", "Relaxing moves the nearest atoms: 2 Zn by 0.28 Å inwards on average. The only distance that shortens by 0.4 Å or more, to under 3.6 Å, is Zn–Zn, from 3.35 to 2.66 Å.", "The crystal's gap in r²SCAN is 3.44 eV, and the vacancy leaves 2.0 electrons in it, about 1.0 eV above the valence band.", "A learned potential (PET-OMat) gave DFT its first guesses, and found no other low minimum by pushing the atoms around this vacancy. From the undistorted crystal, DFT reached the same energy. Also relaxed: O1, 0.25 eV higher (its largest move is Zn's 0.45 Å, its tightest new contact is Zn–Zn at 3.05 Å and its highest filled level lies about 1.1 eV above the valence band); O3, 0.78 eV higher (its largest move is Zn's 0.25 Å and its highest filled level lies about 1.6 eV above the valence band); O4, 0.94 eV higher (its largest move is Zn's 0.30 Å and its highest filled level lies about 1.8 eV above the valence band)."]}, "run_times": {"this_property": ["The learned potential PET-OMat, relaxations of a supercell with a vacancy (71 atoms, 4 defect positions): 38 s on 16 vCPUs (AMD EPYC).", "r²SCAN relaxation in a fixed cell, 5 runs (71 atoms, 9 k-points): from 1.7 min to 5.4 min (both of those: 7 steps) on 16 vCPUs, summing to 16 min.", "r²SCAN relaxation in a fixed cell, 2 runs (9 k-points): 11 s (72 atoms, 4 steps) and 22 s (71 atoms, 8 steps) on one H100 GPU.", "r²SCAN single point, 9 runs: from 13 s (24 atoms, 54 k-points) to 2.8 min (71 atoms, 9 k-points, spin-polarised) on 16 vCPUs, summing to 12 min.", "r²SCAN single point, 5 runs (71 atoms, 9 k-points, spin-polarised): 7 to 11 s each on one H100 GPU, summing to 45 s.", "r²SCAN single point, 5 runs: from 51 s (24 atoms, 27 k-points) to 12 min (71 atoms, 9 k-points, spin-polarised) on 4 vCPUs (Intel Xeon), summing to 25 min.", "Together these used 9.4 vCPU-hours and 79 s of an H100.", "Its runs, timed or not, include those on the perfect crystal, but not any shared ones behind its element's energy."]}}